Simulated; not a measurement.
{"formula": "LiTl2CuCl4", "space_group": "Fddd", "property": "electric field gradients and quadrupole couplings", "method": {"name": "r²SCAN+rVV10", "program": "dft", "known_error": "In our tests on 74 crystals, 83 quadrupole couplings of various elements lay typically 10% from the measured ones, and within 25% four times in five, though small ones can be far off."}, "notes": ["The gradients are for atoms at rest. Vzz is the tensor's principal value of largest size. A coupling is the size of eQVzz/h, for the isotope's tabulated quadrupole moment Q (Stone, IAEA, INDC(NDS)-0833, 2021).", "Spin–orbit coupling is left out, which can move the gradients at and beside Tl. In our tests it moved some heavy elements' by next to nothing, and Bi's in Bi₂Se₃ by over half.", "We haven't compared a gradient at Tl with measurement, so the known error doesn't cover it.", "The remaining notes are on the crystal's structure and ground state.", "r²SCAN binds monovalent Cu in halides too weakly against divalent Cu and the metal, by 0.3 to 0.5 eV for each Cu atom in our tests against measurement. So it makes the real CuCl, CuBr and CuI unstable, and halides with less Cu too stable.", "r²SCAN+rVV10 puts Cu's and Ag's filled d levels too high, so such a compound's gap is typically 1 to 2 eV too narrow, and can close.", "With spin–orbit coupling a gap in r²SCAN+rVV10 is usually too narrow, so it needn't be nearer the real one than the gap without."], "values": {"sites": {"Li": {"Vzz_1e21_V_per_m2": -0.022, "asymmetry": 0.78, "isotope": "7Li", "quadrupole_coupling_size_MHz": 0.022, "highest_NQR_line_MHz": 0.012}, "Tl": {"Vzz_1e21_V_per_m2": -3.42, "asymmetry": 0.56}, "Cu": {"Vzz_1e21_V_per_m2": -0.42, "asymmetry": 0.06, "Vzz_axis": "along a", "isotope": "63Cu", "quadrupole_coupling_size_MHz": 2.21, "highest_NQR_line_MHz": 1.11}, "Cl": {"Vzz_1e21_V_per_m2": 6.8, "asymmetry": 0.26, "isotope": "35Cl", "quadrupole_coupling_size_MHz": 13.4, "highest_NQR_line_MHz": 6.79}}}, "structure": {"origin_choice": 2, "cell": {"a": 5.474, "b": 12.597, "c": 22.643}, "sites": [["Li", "8a", 0.125, 0.125, 0.125], ["Tl", "16g", 0.125, 0.125, 0.3038], ["Cu", "8b", 0.125, 0.125, 0.625], ["Cl", "32h", 0.1196, 0.2689, 0.4313]], "relaxed_in": "r²SCAN+rVV10", "starting_structure": "a calculated one from the Alexandria database"}, "ground_state": {"method": "r²SCAN+rVV10", "program": "dft", "energy_above_hull_meV_per_atom": 50, "magnetic_order": "none"}, "notes_on_the_results": {"notes": ["By Löwdin's projections, Cu's d orbitals hold 9.87 electrons, and dxy + dx²−y² − (dxz + dyz)/2 − dz² is 0.00, with z along the axis of Vzz. These counts move charge from anions to cations, so they compare only between sites with like neighbours, and to about 0.03 electron. A positive imbalance makes Vzz more positive, but uneven p orbitals, which aren't counted, often outweigh it."]}, "run_times": {"this_property": ["r²SCAN+rVV10 single point with electric field gradients (16 atoms, 160 k-points): 13 s on 16 vCPUs (Intel Xeon).", "r²SCAN+rVV10 single point (16 atoms, 160 k-points): 23 s on 16 vCPUs (Intel Xeon).", "Together these used 9.6 vCPU-minutes."]}}